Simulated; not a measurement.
{"formula": "Dy9Sb5O5", "space_group": "P4/n", "property": "relaxed structure and formation energy", "method": {"name": "r²SCAN", "program": "our DFT code", "known_error": "On compounds of trivalent lanthanides with 4f in the core in our tests, it missed measured volumes by 1.5% and five formation enthalpies by 0.1 eV per atom on average. Its competing phases and elements may have used any of our builds. Put on one zero, their energies agreed within 0.13 meV per atom in nine of ten, but about one magnetic run in fifty ended in another state."}, "notes": ["A learned potential took the relaxation's first steps, and DFT finished it. No distortion of lower symmetry was looked for, except any that an order of spins or orbitals brings, so the crystal may be unstable against one.", "The values with spin–orbit coupling rest on a further run, with no atom moved. All the others leave it out. The coupling's change in the states at the Fermi level is from a coarse mesh of k-points, which in our tests left it up to 0.06 per eV per atom off.", "The hull is built from a list of measured and predicted phases of these elements, in the same method. Most of those were relaxed by a learned potential and then loosely by DFT, which in a few left the potential's cell as it was.", "The states at the Fermi level are averaged over about 0.1 eV.", "A label such as Dy1 counts that element's sites, in the structure's order.", "Our list of phases has no other structure of this formula, so none was compared.", "Dy is calculated as trivalent, with its 4f electrons held in the core, so their moment and levels are left out. Its PAW file is pslibrary's, regenerated with an added f projector that was set by agreement with VASP.", "Holding 4f in the core leaves false steps in formation energy from one lanthanide to the next. In our tests against measurement, and relative to La₂O₃, the sesquioxides in plain r²SCAN are bound too weakly by 0.4 eV for each Pr, 0.25 for Nd and 0.1 for Sm, and too strongly by up to 0.1 for Tb to Er and 0.2 for Tm. Gd's and Lu's, with 4f in the valence, are 0.15 and 0.2 too weak on that scale. The steps are smaller in alloys. The energy above the hull mostly cancels these steps. A frozen 4f shell overstates the lanthanides' contraction.", "Its values with spin–orbit coupling are our DFT code's without it, plus the changes that VASP finds in r²SCAN, since our DFT code can't add it with our PAW files that hold 4f electrons in the core."], "values": {"formation_energy_eV_per_atom": -2.47, "energy_above_hull_meV_per_atom": 0, "band_gap_eV": 0.0, "states_at_fermi_level_per_eV_per_atom": 0.23, "unenhanced_sommerfeld_coefficient_mJ_per_K2_per_mol_of_atoms": 0.54, "density_g_per_cm3": 8.38, "volume_Å3_per_atom": 22.43, "magnetic_order_without_4f_moments": "none", "formation_energy_with_spin_orbit_eV_per_atom": -2.462, "band_gap_with_spin_orbit_eV": 0.0, "states_at_fermi_level_with_spin_orbit_per_eV_per_atom": 0.23, "dimensions_of_bonding": 3, "is_polar": false, "nearest_neighbours_Å": {"Dy–O": 2.18, "Dy–Sb": 3.08}, "neighbours": {"Dy1": "1 O at 2.32 Å and 5 Sb (1 at 3.12 and 4 at 3.14 Å)", "Dy2": "4 O at 2.18 to 2.43 Å, 4 Sb at 3.30 to 3.68 Å and 7 Dy at 3.32 to 3.84 Å", "Dy3": "1 O at 2.26 Å, 5 Sb at 3.08 to 3.16 Å and 2 Dy at 3.58 and 3.66 Å", "Sb1": "5 Dy (4 at 3.08 and 1 at 3.12 Å) [4 more Dy at 3.67 Å]", "Sb2": "7 Dy at 3.11 to 3.37 Å [1 more Dy at 3.68 Å]", "O1": "5 Dy (1 at 2.32 and 4 at 2.43 Å) [ODy₅ square pyramid]", "O2": "4 Dy at 2.18 to 2.28 Å"}, "lowest_mixture_of_other_formulas": [{"formula": "Dy2O3", "space_group": "Ia-3", "share_of_atoms": 0.439, "formation_energy_eV_per_atom": -3.911, "structure_is_from": "the Materials Project"}, {"formula": "DySb", "space_group": "Fm-3m", "share_of_atoms": 0.421, "formation_energy_eV_per_atom": -1.387, "structure_is_from": "the Materials Project"}, {"formula": "Dy5Sb3", "space_group": "P6_3/mcm", "share_of_atoms": 0.14, "formation_energy_eV_per_atom": -1.091, "structure_is_from": "the Materials Project"}], "energy_above_that_mixture_meV_per_atom": -17}, "measured": ["Measured at an unlisted temperature: a = 9.839 Å and c = 8.799 Å (Nuss and Jansen, Acta Crystallographica B, 2007; COD 2103020). The relaxed volume is the same. In the measured cell, the relaxed fractional coordinates put every atom within 0.04 Å of its measured place.", "Measured: volume 22.41 Å³/atom (296 K, diffraction)."], "structure": {"origin_choice": 2, "cell": {"a": 9.821, "c": 8.834}, "sites": [["Dy", "2c", 0.25, 0.25, 0.1725], ["Dy", "8g", 0.0242, 0.1672, 0.5015], ["Dy", "8g", 0.0447, 0.6459, 0.1592], ["Sb", "2c", 0.25, 0.25, 0.8191], ["Sb", "8g", 0.0543, 0.6542, 0.8021], ["O", "2c", 0.25, 0.25, 0.4356], ["O", "8g", 0.0245, 0.6299, 0.4134]], "relaxed_in": "r²SCAN", "before_relaxation": {"source": "a measured one from the Crystallography Open Database", "space_group": "P4/n", "origin_choice": 2, "cell": {"a": 9.839, "c": 8.799}, "sites": [["Dy", "2c", 0.25, 0.25, 0.1704], ["Dy", "8g", 0.0226, 0.1687, 0.5025], ["Dy", "8g", 0.0451, 0.6458, 0.1553], ["Sb", "2c", 0.25, 0.25, 0.8152], ["Sb", "8g", 0.0544, 0.6543, 0.8009], ["O", "2c", 0.25, 0.25, 0.4359], ["O", "8g", 0.0249, 0.6294, 0.4116]]}}, "notes_on_the_results": {"notes": ["Through its 1 O, Dy1 shares corners with 4 Dy (Dy–O–Dy 104°). Through its 4 O, Dy2 shares edges with 3 Dy, and corners with 7 Dy (Dy–O–Dy 104 to 152°). Through its 1 O, Dy3 shares corners with 3 Dy (Dy–O–Dy 107 to 116°). That count leaves out Sb.", "The formation energy is relative to hcp Dy (taken without spin, though weak 5d moments would lower that metal by about 20 meV per atom in r²SCAN with 4f frozen), rhombohedral Sb and O₂ molecules.", "The relaxed crystal is itself among the listed phases, one from the Materials Project, and the Materials Project or the COD lists a sample in its space group.", "No lower state came from starting with parallel spins."]}, "run_times": {"relaxation_and_ground_state": ["The learned potential PET-OMat, first guess at the structure, which DFT may not use (38 atoms): 11 s on 4 vCPUs (AMD EPYC).", "Our DFT code, r²SCAN single point, 5 runs (38 atoms): from 10 s (36 k-points, light settings) to 20 s (36 k-points, spin-polarised, light settings) on 16 vCPUs (AMD EPYC), summing to 79 s.", "Our DFT code, r²SCAN relaxation (38 atoms, 54 k-points, 5 steps): 26 s on 16 vCPUs (Intel Xeon).", "Our DFT code, r²SCAN single point with band energies (38 atoms, 54 k-points, bands at 62 k-points): 48 s on 16 vCPUs (AMD EPYC)."]}}